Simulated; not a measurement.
{"formula": "Ba2Au2Sn3", "space_group": "Cmcm", "property": "electric field gradients and quadrupole couplings", "method": {"name": "r²SCAN", "program": "dft", "known_error": "These runs use's own PAW data, which differ from the ground state's."}, "notes": ["The gradients are for atoms at rest. Vzz is the tensor's principal value of largest size. A coupling is the size of eQVzz/h, for the isotope's tabulated quadrupole moment Q (Stone, IAEA, INDC(NDS)-0833, 2021). A site's number counts its element's sites in the structure's order.", "Spin–orbit coupling is left out, which can move the gradients at and beside Au and Sn. In our tests it moved some heavy elements' by next to nothing, and Bi's in Bi₂Se₃ by over half.", "At Ba1, Ba2, Sn1 and Sn2, a coarser mesh of k-points may change the gradient by up to a quarter, or by 0.04 × 10²¹ V/m² where it is small."], "caution": "Some of these results are doubtful; see the notes after them.", "values": {"sites": {"Ba1": {"Vzz_1e21_V_per_m2": 1.46, "asymmetry": 0.64, "isotope": "137Ba", "quadrupole_coupling_size_MHz": 8.32, "highest_NQR_line_MHz": 4.44}, "Ba2": {"Vzz_1e21_V_per_m2": -4.72, "asymmetry": 0.97, "isotope": "137Ba", "quadrupole_coupling_size_MHz": 27.0, "highest_NQR_line_MHz": 15.5}, "Au": {"Vzz_1e21_V_per_m2": -11.1, "asymmetry": 0.95, "Vzz_axis": "towards a neighbouring Au", "isotope": "197Au", "quadrupole_coupling_size_MHz": 147, "highest_NQR_line_MHz": 84.0}, "Sn1": {"Vzz_1e21_V_per_m2": -11.6, "asymmetry": 0.26}, "Sn2": {"Vzz_1e21_V_per_m2": 7.05, "asymmetry": 0.73}}}, "structure": {"cell": {"a": 5.074, "b": 21.45, "c": 7.63}, "sites": [["Ba", "4c", 0, 0.0611, 0.25], ["Ba", "4c", 0, 0.8359, 0.25], ["Au", "8f", 0, 0.3145, 0.5638], ["Sn", "4c", 0, 0.2285, 0.25], ["Sn", "8f", 0, 0.4383, 0.0674]], "relaxed_in": "r²SCAN", "starting_structure": "a calculated one from the Alexandria database"}, "ground_state": {"method": "r²SCAN", "program": "dft", "energy_above_hull_meV_per_atom": 101, "magnetic_order": "none"}, "notes_on_the_results": {"notes": ["By Löwdin's projections in the DFT code, Au's d orbitals hold 9.69 electrons, and dxy + dx²−y² − (dxz + dyz)/2 − dz² is +0.02, with z along the axis of Vzz. These counts move charge from anions to cations, so they compare only between sites with like neighbours, and to about 0.03 electron. A positive imbalance makes Vzz more positive, but uneven p orbitals, which aren't counted, often outweigh it.", "The gradient at Au is less sure than the known error says. Those of linear gold(I) were 11 to 38% too small, and those of square-planar gold(III) up to 1.9 mm/s off, most of all where the measured one is near zero.", "Where the asymmetry is near 1, Vzz's sign and axis say little."]}, "run_times": {"this_property": ["r²SCAN single point with electric field gradients (14 atoms, 450 k-points): 2.1 min on 4 vCPUs (Intel Xeon).", "r²SCAN single point with electric field gradients on a coarser k-mesh as a check (14 atoms, 240 k-points): 1.7 min on 4 vCPUs (Intel Xeon).", "r²SCAN single point (14 atoms, 240 k-points): 30 s on 16 vCPUs (Intel Xeon).", "Together these used 23 vCPU-minutes."]}}